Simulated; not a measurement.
{"series": "H beside O on the C site of 4H-SiC in a stack of nitrided SiO₂ on the polar faces of 4H-SiC, by its depth at interface 1, the Si face, (0001), of 4H-SiC under nitrided SiO₂", "what_changes": "its depth, and with it the local bonds and strain, which differ from site to site", "about": "These values are gathered from the members' own records, and the series may have further members that aren't given here. A pair of members is compared in the methods that have both. The methods disagree on it if two put it in opposite orders, each by more than any stated margin, and it's otherwise too close to tell if one is within that margin. Signs are counted likewise. A percentage is null where the mean size is within the margin. Agreement between methods doesn't show that they're right.", "quantities": [{"quantity": "the binding energy against the free atoms or radicals, in eV, with the Fermi level at mid-gap in 4H-SiC", "methods_and_checks": ["Plane-wave PAW DFT, with waves that fade out about a cutoff of 510 eV and end at 561, the one k-point (¼, ¼, ¼) and 0.01 eV of Gaussian smearing. The meta-GGA r²SCAN and the screened hybrid HSE06 each relaxed all the atoms, at a fixed lattice. The learned potential PET-MAD proposed the forms. Each defect is in its lowest held charge, and a group such as OH is whole unless a note says otherwise. A layer's band edges are calculated apart, in the same functional on a k-mesh, and lined up by the potential at its inner atoms. They are the bulk material's, and lack a thin layer's confinement, though a monolayer's are those of the lone sheet. A crystal's have r²SCAN's shift from spin–orbit coupling, which nothing else has, and a glass's lie in the tails of its bands. Against 10 measured activation energies of H₂'s reaction with dangling bonds and of the H's loss, with zero-point terms, HSE06 was 0.35 eV off on average (16% of their size). That missed our marks, but beat predicting no change between like cases. The others' mean misses were: HISS 0.36 eV (17%), r²SCAN 0.39 eV (18%). At the Si and Ge of a channel, its barriers counted from H₂ in the gas were on average 0.33 eV too low (21%), and its energies to free an H atom 0.48 eV too high (18%). Some of the measured barriers count from H₂ dissolved in the oxide, which could move that first error by 0.1 eV (6%) either way. Those are all in Si, SiGe, SiC or SiO₂, and no other material's, passivant's or step's energy was checked. r²SCAN's anharmonic X–H stretches were on average 2.6% from 12 measured ones, some of them on free surfaces. That failed our check, as it did no better between like cases than predicting no change. Against 10 measured levels of dangling bonds at Si and SiC under SiO₂, HSE06 was 0.58 eV off on average (28% of the gap). That failed our check, as it did no better between like cases than predicting no change. On Si its +1/0 levels were on average 0.31 eV too low (28%), and its 0/−1 levels 0.13 eV too high (12%). On SiC those of a C adatom over a second-layer C, which may not be the measured centre, were 2.01 eV too high (62%). On the hollow site, which was tried afterwards, its +1/0 level was 0.43 eV too low (13%), and its 0/−1 level 0.92 eV too high (28%). Against 46 measured levels of main-group defects in bulk crystals, placed in the middle of such stacks' channels, HSE06 gave a value for 43, and was 0.13 eV off on average (7% of the gap). That missed our marks, but beat predicting no change between like cases. Against 24 measured levels of transition metals placed likewise, HSE06 was 0.18 eV off on average (13% of the gap). That passed our check. Against 9 measured levels in insulators, which are less surely assigned, HSE06 gave a value for 7, and was 0.54 eV off on average (8% of the insulator's calculated gap), mostly too low. That missed our marks, but beat predicting no change between like cases. Against 36 measured valence offsets at insulators, HSE06 was 0.73 eV off on average (36% of their size), mostly too low. That missed our marks, but beat predicting no change between like cases. HSE06's isotropic hyperfine couplings were a median of 22% from 9 measured ones. That missed our marks, but beat predicting no change between like cases."], "members": [{"member": "at a depth of 0.9 Å (C156, which was bonded to four Si)", "note": "At mid-gap HSE06 has the charge +2 when bare, and +1 with the passivant. ", "HSE06": 2.5, "HISS": 2.45, "r²SCAN": 2.63}, {"member": "at a depth of 3.3 Å (C131, which was bonded to four Si)", "note": "At mid-gap HSE06 has the charge +2 when bare, and +1 with the passivant.", "HSE06": 2.04, "HISS": 2.08, "r²SCAN": 2.19}, {"member": "at a depth of 6.8 Å (C91, which was bonded to four Si)", "note": "At mid-gap HSE06 has the charge +2 when bare, and +1 with the passivant. In HSE06's charge +3, +1, 0 and −1 the passivant isn't bonded to O284, as it is in the rest. A level between the two sorts moves the passivant, which may have a barrier.", "HSE06": 1.79, "HISS": 1.78, "r²SCAN": 2.01}], "agreement": {"margin": 0.05, "all methods": {"on_each_member's_sign": {"agree": 3, "disagree": 0}, "on_each_pair's_order": {"agree": 3, "disagree": 0}}, "HISS against HSE06": {"on_each_member's_sign": {"agree": 3, "disagree": 0}, "on_each_pair's_order": {"agree": 3, "disagree": 0}, "mean_difference": -0.00667, "mean_absolute_difference_as_percent_of_the_mean_size": 1.6, "mean_absolute_difference_in_changes_between_members_as_percent_of_their_mean_size": 12.7}, "r²SCAN against HSE06": {"on_each_member's_sign": {"agree": 3, "disagree": 0}, "on_each_pair's_order": {"agree": 3, "disagree": 0}, "mean_difference": 0.167, "mean_absolute_difference_as_percent_of_the_mean_size": 7.9, "mean_absolute_difference_in_changes_between_members_as_percent_of_their_mean_size": 12.7}}}, {"quantity": "the energy that passivation takes up, in eV, with atoms exchanged with their elements and the Fermi level at mid-gap in 4H-SiC", "methods_and_checks": ["Plane-wave PAW DFT, with waves that fade out about a cutoff of 510 eV and end at 561, the one k-point (¼, ¼, ¼) and 0.01 eV of Gaussian smearing. The meta-GGA r²SCAN and the screened hybrid HSE06 each relaxed all the atoms, at a fixed lattice. The learned potential PET-MAD proposed the forms. Each defect is in its lowest held charge, and a group such as OH is whole unless a note says otherwise. A layer's band edges are calculated apart, in the same functional on a k-mesh, and lined up by the potential at its inner atoms. They are the bulk material's, and lack a thin layer's confinement, though a monolayer's are those of the lone sheet. A crystal's have r²SCAN's shift from spin–orbit coupling, which nothing else has, and a glass's lie in the tails of its bands. Against 10 measured activation energies of H₂'s reaction with dangling bonds and of the H's loss, with zero-point terms, HSE06 was 0.35 eV off on average (16% of their size). That missed our marks, but beat predicting no change between like cases. The others' mean misses were: HISS 0.36 eV (17%), r²SCAN 0.39 eV (18%). At the Si and Ge of a channel, its barriers counted from H₂ in the gas were on average 0.33 eV too low (21%), and its energies to free an H atom 0.48 eV too high (18%). Some of the measured barriers count from H₂ dissolved in the oxide, which could move that first error by 0.1 eV (6%) either way. Those are all in Si, SiGe, SiC or SiO₂, and no other material's, passivant's or step's energy was checked. r²SCAN's anharmonic X–H stretches were on average 2.6% from 12 measured ones, some of them on free surfaces. That failed our check, as it did no better between like cases than predicting no change. Against 10 measured levels of dangling bonds at Si and SiC under SiO₂, HSE06 was 0.58 eV off on average (28% of the gap). That failed our check, as it did no better between like cases than predicting no change. On Si its +1/0 levels were on average 0.31 eV too low (28%), and its 0/−1 levels 0.13 eV too high (12%). On SiC those of a C adatom over a second-layer C, which may not be the measured centre, were 2.01 eV too high (62%). On the hollow site, which was tried afterwards, its +1/0 level was 0.43 eV too low (13%), and its 0/−1 level 0.92 eV too high (28%). Against 46 measured levels of main-group defects in bulk crystals, placed in the middle of such stacks' channels, HSE06 gave a value for 43, and was 0.13 eV off on average (7% of the gap). That missed our marks, but beat predicting no change between like cases. Against 24 measured levels of transition metals placed likewise, HSE06 was 0.18 eV off on average (13% of the gap). That passed our check. Against 9 measured levels in insulators, which are less surely assigned, HSE06 gave a value for 7, and was 0.54 eV off on average (8% of the insulator's calculated gap), mostly too low. That missed our marks, but beat predicting no change between like cases. Against 36 measured valence offsets at insulators, HSE06 was 0.73 eV off on average (36% of their size), mostly too low. That missed our marks, but beat predicting no change between like cases. HSE06's isotropic hyperfine couplings were a median of 22% from 9 measured ones. That missed our marks, but beat predicting no change between like cases."], "members": [{"member": "at a depth of 0.9 Å (C156, which was bonded to four Si)", "note": "At mid-gap HSE06 has the charge +2 when bare, and +1 with the passivant. ", "HSE06": -0.24, "HISS": -0.19, "r²SCAN": -0.29}, {"member": "at a depth of 3.3 Å (C131, which was bonded to four Si)", "note": "At mid-gap HSE06 has the charge +2 when bare, and +1 with the passivant.", "HSE06": 0.23, "HISS": 0.18, "r²SCAN": 0.14}, {"member": "at a depth of 6.8 Å (C91, which was bonded to four Si)", "note": "At mid-gap HSE06 has the charge +2 when bare, and +1 with the passivant. In HSE06's charge +3, +1, 0 and −1 the passivant isn't bonded to O284, as it is in the rest. A level between the two sorts moves the passivant, which may have a barrier.", "HSE06": 0.47, "HISS": 0.48, "r²SCAN": 0.33}], "agreement": {"margin": 0.05, "all methods": {"on_each_member's_sign": {"agree": 3, "disagree": 0}, "on_each_pair's_order": {"agree": 3, "disagree": 0}}, "HISS against HSE06": {"on_each_member's_sign": {"agree": 3, "disagree": 0}, "on_each_pair's_order": {"agree": 3, "disagree": 0}, "mean_difference": 0.00333, "mean_absolute_difference_as_percent_of_the_mean_size": 11.7, "mean_absolute_difference_in_changes_between_members_as_percent_of_their_mean_size": 14.1}, "r²SCAN against HSE06": {"on_each_member's_sign": {"agree": 3, "disagree": 0}, "on_each_pair's_order": {"agree": 3, "disagree": 0}, "mean_difference": -0.0933, "mean_absolute_difference_as_percent_of_the_mean_size": 29.8, "mean_absolute_difference_in_changes_between_members_as_percent_of_their_mean_size": 12.7}}}, {"quantity": "the level +3/+2 with the passivant, in eV over the valence edge of 4H-SiC", "methods_and_checks": ["Plane-wave PAW DFT, with waves that fade out about a cutoff of 510 eV and end at 561, the one k-point (¼, ¼, ¼) and 0.01 eV of Gaussian smearing. The meta-GGA r²SCAN and the screened hybrid HSE06 each relaxed all the atoms, at a fixed lattice. The learned potential PET-MAD proposed the forms. Each defect is in its lowest held charge, and a group such as OH is whole unless a note says otherwise. A layer's band edges are calculated apart, in the same functional on a k-mesh, and lined up by the potential at its inner atoms. They are the bulk material's, and lack a thin layer's confinement, though a monolayer's are those of the lone sheet. A crystal's have r²SCAN's shift from spin–orbit coupling, which nothing else has, and a glass's lie in the tails of its bands. Against 10 measured activation energies of H₂'s reaction with dangling bonds and of the H's loss, with zero-point terms, HSE06 was 0.35 eV off on average (16% of their size). That missed our marks, but beat predicting no change between like cases. The others' mean misses were: HISS 0.36 eV (17%), r²SCAN 0.39 eV (18%). At the Si and Ge of a channel, its barriers counted from H₂ in the gas were on average 0.33 eV too low (21%), and its energies to free an H atom 0.48 eV too high (18%). Some of the measured barriers count from H₂ dissolved in the oxide, which could move that first error by 0.1 eV (6%) either way. Those are all in Si, SiGe, SiC or SiO₂, and no other material's, passivant's or step's energy was checked. r²SCAN's anharmonic X–H stretches were on average 2.6% from 12 measured ones, some of them on free surfaces. That failed our check, as it did no better between like cases than predicting no change. Against 10 measured levels of dangling bonds at Si and SiC under SiO₂, HSE06 was 0.58 eV off on average (28% of the gap). That failed our check, as it did no better between like cases than predicting no change. On Si its +1/0 levels were on average 0.31 eV too low (28%), and its 0/−1 levels 0.13 eV too high (12%). On SiC those of a C adatom over a second-layer C, which may not be the measured centre, were 2.01 eV too high (62%). On the hollow site, which was tried afterwards, its +1/0 level was 0.43 eV too low (13%), and its 0/−1 level 0.92 eV too high (28%). Against 46 measured levels of main-group defects in bulk crystals, placed in the middle of such stacks' channels, HSE06 gave a value for 43, and was 0.13 eV off on average (7% of the gap). That missed our marks, but beat predicting no change between like cases. Against 24 measured levels of transition metals placed likewise, HSE06 was 0.18 eV off on average (13% of the gap). That passed our check. Against 9 measured levels in insulators, which are less surely assigned, HSE06 gave a value for 7, and was 0.54 eV off on average (8% of the insulator's calculated gap), mostly too low. That missed our marks, but beat predicting no change between like cases. Against 36 measured valence offsets at insulators, HSE06 was 0.73 eV off on average (36% of their size), mostly too low. That missed our marks, but beat predicting no change between like cases. HSE06's isotropic hyperfine couplings were a median of 22% from 9 measured ones. That missed our marks, but beat predicting no change between like cases."], "members": [{"member": "at a depth of 0.9 Å (C156, which was bonded to four Si)", "note": "In HSE06 these two charges are never the lowest together. ", "HSE06": 0.91, "HISS": 1.15, "TASK": 0.67, "r²SCAN": 0.52}, {"member": "at a depth of 3.3 Å (C131, which was bonded to four Si)", "note": "In HSE06 these two charges are never the lowest together.", "HSE06": 1.59, "HISS": 1.93, "TASK": 1.28, "r²SCAN": 1.11}, {"member": "at a depth of 6.8 Å (C91, which was bonded to four Si)", "note": "In HSE06 these two charges are never the lowest together. In HSE06's charge +3, +1, 0 and −1 the passivant isn't bonded to O284, as it is in the rest. A level between the two sorts moves the passivant, which may have a barrier.", "HSE06": 1.58, "HISS": 1.94, "TASK": 1.36, "r²SCAN": 1.11}], "agreement": {"margin": 0.05, "HISS against HSE06": {"on_each_member's_sign": {"agree": 3, "disagree": 0}, "on_each_pair's_order": {"agree": 2, "disagree": 0, "too_close_to_tell": 1}, "mean_difference": 0.313, "mean_absolute_difference_as_percent_of_the_mean_size": 23.0, "mean_absolute_difference_in_changes_between_members_as_percent_of_their_mean_size": 17.6}, "TASK against HSE06": {"on_each_member's_sign": {"agree": 3, "disagree": 0}, "on_each_pair's_order": {"agree": 2, "disagree": 0, "too_close_to_tell": 1}, "mean_difference": -0.257, "mean_absolute_difference_as_percent_of_the_mean_size": 18.9, "mean_absolute_difference_in_changes_between_members_as_percent_of_their_mean_size": 13.2}, "r²SCAN against HSE06": {"on_each_member's_sign": {"agree": 3, "disagree": 0}, "on_each_pair's_order": {"agree": 2, "disagree": 0, "too_close_to_tell": 1}, "mean_difference": -0.447, "mean_absolute_difference_as_percent_of_the_mean_size": 32.8, "mean_absolute_difference_in_changes_between_members_as_percent_of_their_mean_size": 13.2}}}, {"quantity": "the level +3/+1 with the passivant, in eV over the valence edge of 4H-SiC", "methods_and_checks": ["Plane-wave PAW DFT, with waves that fade out about a cutoff of 510 eV and end at 561, the one k-point (¼, ¼, ¼) and 0.01 eV of Gaussian smearing. The meta-GGA r²SCAN and the screened hybrid HSE06 each relaxed all the atoms, at a fixed lattice. The learned potential PET-MAD proposed the forms. Each defect is in its lowest held charge, and a group such as OH is whole unless a note says otherwise. A layer's band edges are calculated apart, in the same functional on a k-mesh, and lined up by the potential at its inner atoms. They are the bulk material's, and lack a thin layer's confinement, though a monolayer's are those of the lone sheet. A crystal's have r²SCAN's shift from spin–orbit coupling, which nothing else has, and a glass's lie in the tails of its bands. Against 10 measured activation energies of H₂'s reaction with dangling bonds and of the H's loss, with zero-point terms, HSE06 was 0.35 eV off on average (16% of their size). That missed our marks, but beat predicting no change between like cases. The others' mean misses were: HISS 0.36 eV (17%), r²SCAN 0.39 eV (18%). At the Si and Ge of a channel, its barriers counted from H₂ in the gas were on average 0.33 eV too low (21%), and its energies to free an H atom 0.48 eV too high (18%). Some of the measured barriers count from H₂ dissolved in the oxide, which could move that first error by 0.1 eV (6%) either way. Those are all in Si, SiGe, SiC or SiO₂, and no other material's, passivant's or step's energy was checked. r²SCAN's anharmonic X–H stretches were on average 2.6% from 12 measured ones, some of them on free surfaces. That failed our check, as it did no better between like cases than predicting no change. Against 10 measured levels of dangling bonds at Si and SiC under SiO₂, HSE06 was 0.58 eV off on average (28% of the gap). That failed our check, as it did no better between like cases than predicting no change. On Si its +1/0 levels were on average 0.31 eV too low (28%), and its 0/−1 levels 0.13 eV too high (12%). On SiC those of a C adatom over a second-layer C, which may not be the measured centre, were 2.01 eV too high (62%). On the hollow site, which was tried afterwards, its +1/0 level was 0.43 eV too low (13%), and its 0/−1 level 0.92 eV too high (28%). Against 46 measured levels of main-group defects in bulk crystals, placed in the middle of such stacks' channels, HSE06 gave a value for 43, and was 0.13 eV off on average (7% of the gap). That missed our marks, but beat predicting no change between like cases. Against 24 measured levels of transition metals placed likewise, HSE06 was 0.18 eV off on average (13% of the gap). That passed our check. Against 9 measured levels in insulators, which are less surely assigned, HSE06 gave a value for 7, and was 0.54 eV off on average (8% of the insulator's calculated gap), mostly too low. That missed our marks, but beat predicting no change between like cases. Against 36 measured valence offsets at insulators, HSE06 was 0.73 eV off on average (36% of their size), mostly too low. That missed our marks, but beat predicting no change between like cases. HSE06's isotropic hyperfine couplings were a median of 22% from 9 measured ones. That missed our marks, but beat predicting no change between like cases."], "members": [{"member": "at a depth of 0.9 Å (C156, which was bonded to four Si)", "HSE06": 0.71, "HISS": 0.99, "TASK": 0.34, "r²SCAN": 0.33}, {"member": "at a depth of 3.3 Å (C131, which was bonded to four Si)", "HSE06": 0.2, "HISS": 0.42, "TASK": -0.13, "r²SCAN": -0.16}, {"member": "at a depth of 6.8 Å (C91, which was bonded to four Si)", "note": "In HSE06's charge +3, +1, 0 and −1 the passivant isn't bonded to O284, as it is in the rest. A level between the two sorts moves the passivant, which may have a barrier.", "HSE06": 0.34, "HISS": 0.59, "TASK": 0.04, "r²SCAN": -0.03}], "agreement": {"margin": 0.05, "HISS against HSE06": {"on_each_member's_sign": {"agree": 3, "disagree": 0}, "on_each_pair's_order": {"agree": 3, "disagree": 0}, "mean_difference": 0.25, "mean_absolute_difference_as_percent_of_the_mean_size": 60.0, "mean_absolute_difference_in_changes_between_members_as_percent_of_their_mean_size": 11.8}, "TASK against HSE06": {"on_each_member's_sign": {"agree": 1, "disagree": 1, "too_close_to_tell": 1}, "on_each_pair's_order": {"agree": 3, "disagree": 0}, "mean_difference": -0.333, "mean_absolute_difference_as_percent_of_the_mean_size": 80.0, "mean_absolute_difference_in_changes_between_members_as_percent_of_their_mean_size": 13.7}, "r²SCAN against HSE06": {"on_each_member's_sign": {"agree": 1, "disagree": 1, "too_close_to_tell": 1}, "on_each_pair's_order": {"agree": 3, "disagree": 0}, "mean_difference": -0.37, "mean_absolute_difference_as_percent_of_the_mean_size": 88.8, "mean_absolute_difference_in_changes_between_members_as_percent_of_their_mean_size": 3.9}}}, {"quantity": "the level +2/+1 with the passivant, in eV over the valence edge of 4H-SiC", "methods_and_checks": ["Plane-wave PAW DFT, with waves that fade out about a cutoff of 510 eV and end at 561, the one k-point (¼, ¼, ¼) and 0.01 eV of Gaussian smearing. The meta-GGA r²SCAN and the screened hybrid HSE06 each relaxed all the atoms, at a fixed lattice. The learned potential PET-MAD proposed the forms. Each defect is in its lowest held charge, and a group such as OH is whole unless a note says otherwise. A layer's band edges are calculated apart, in the same functional on a k-mesh, and lined up by the potential at its inner atoms. They are the bulk material's, and lack a thin layer's confinement, though a monolayer's are those of the lone sheet. A crystal's have r²SCAN's shift from spin–orbit coupling, which nothing else has, and a glass's lie in the tails of its bands. Against 10 measured activation energies of H₂'s reaction with dangling bonds and of the H's loss, with zero-point terms, HSE06 was 0.35 eV off on average (16% of their size). That missed our marks, but beat predicting no change between like cases. The others' mean misses were: HISS 0.36 eV (17%), r²SCAN 0.39 eV (18%). At the Si and Ge of a channel, its barriers counted from H₂ in the gas were on average 0.33 eV too low (21%), and its energies to free an H atom 0.48 eV too high (18%). Some of the measured barriers count from H₂ dissolved in the oxide, which could move that first error by 0.1 eV (6%) either way. Those are all in Si, SiGe, SiC or SiO₂, and no other material's, passivant's or step's energy was checked. r²SCAN's anharmonic X–H stretches were on average 2.6% from 12 measured ones, some of them on free surfaces. That failed our check, as it did no better between like cases than predicting no change. Against 10 measured levels of dangling bonds at Si and SiC under SiO₂, HSE06 was 0.58 eV off on average (28% of the gap). That failed our check, as it did no better between like cases than predicting no change. On Si its +1/0 levels were on average 0.31 eV too low (28%), and its 0/−1 levels 0.13 eV too high (12%). On SiC those of a C adatom over a second-layer C, which may not be the measured centre, were 2.01 eV too high (62%). On the hollow site, which was tried afterwards, its +1/0 level was 0.43 eV too low (13%), and its 0/−1 level 0.92 eV too high (28%). Against 46 measured levels of main-group defects in bulk crystals, placed in the middle of such stacks' channels, HSE06 gave a value for 43, and was 0.13 eV off on average (7% of the gap). That missed our marks, but beat predicting no change between like cases. Against 24 measured levels of transition metals placed likewise, HSE06 was 0.18 eV off on average (13% of the gap). That passed our check. Against 9 measured levels in insulators, which are less surely assigned, HSE06 gave a value for 7, and was 0.54 eV off on average (8% of the insulator's calculated gap), mostly too low. That missed our marks, but beat predicting no change between like cases. Against 36 measured valence offsets at insulators, HSE06 was 0.73 eV off on average (36% of their size), mostly too low. That missed our marks, but beat predicting no change between like cases. HSE06's isotropic hyperfine couplings were a median of 22% from 9 measured ones. That missed our marks, but beat predicting no change between like cases."], "members": [{"member": "at a depth of 0.9 Å (C156, which was bonded to four Si)", "note": "In HSE06 these two charges are never the lowest together. ", "HSE06": 0.52, "HISS": 0.83, "TASK": 0.0, "r²SCAN": 0.15}, {"member": "at a depth of 3.3 Å (C131, which was bonded to four Si)", "note": "In HSE06 these two charges are never the lowest together.", "HSE06": -1.18, "HISS": -1.08, "TASK": -1.54, "r²SCAN": -1.44}, {"member": "at a depth of 6.8 Å (C91, which was bonded to four Si)", "note": "In HSE06 these two charges are never the lowest together. In HSE06's charge +3, +1, 0 and −1 the passivant isn't bonded to O284, as it is in the rest. A level between the two sorts moves the passivant, which may have a barrier.", "HSE06": -0.89, "HISS": -0.75, "TASK": -1.28, "r²SCAN": -1.17}], "agreement": {"margin": 0.05, "HISS against HSE06": {"on_each_member's_sign": {"agree": 3, "disagree": 0}, "on_each_pair's_order": {"agree": 3, "disagree": 0}, "mean_difference": 0.183, "mean_absolute_difference_as_percent_of_the_mean_size": 21.2, "mean_absolute_difference_in_changes_between_members_as_percent_of_their_mean_size": 12.4}, "TASK against HSE06": {"on_each_member's_sign": {"agree": 2, "disagree": 0, "too_close_to_tell": 1}, "on_each_pair's_order": {"agree": 3, "disagree": 0}, "mean_difference": -0.423, "mean_absolute_difference_as_percent_of_the_mean_size": 49.0, "mean_absolute_difference_in_changes_between_members_as_percent_of_their_mean_size": 9.4}, "r²SCAN against HSE06": {"on_each_member's_sign": {"agree": 3, "disagree": 0}, "on_each_pair's_order": {"agree": 3, "disagree": 0}, "mean_difference": -0.303, "mean_absolute_difference_as_percent_of_the_mean_size": 35.1, "mean_absolute_difference_in_changes_between_members_as_percent_of_their_mean_size": 6.5}}}, {"quantity": "the level +1/0 with the passivant, in eV over the valence edge of 4H-SiC", "methods_and_checks": ["Plane-wave PAW DFT, with waves that fade out about a cutoff of 510 eV and end at 561, the one k-point (¼, ¼, ¼) and 0.01 eV of Gaussian smearing. The meta-GGA r²SCAN and the screened hybrid HSE06 each relaxed all the atoms, at a fixed lattice. The learned potential PET-MAD proposed the forms. Each defect is in its lowest held charge, and a group such as OH is whole unless a note says otherwise. A layer's band edges are calculated apart, in the same functional on a k-mesh, and lined up by the potential at its inner atoms. They are the bulk material's, and lack a thin layer's confinement, though a monolayer's are those of the lone sheet. A crystal's have r²SCAN's shift from spin–orbit coupling, which nothing else has, and a glass's lie in the tails of its bands. Against 10 measured activation energies of H₂'s reaction with dangling bonds and of the H's loss, with zero-point terms, HSE06 was 0.35 eV off on average (16% of their size). That missed our marks, but beat predicting no change between like cases. The others' mean misses were: HISS 0.36 eV (17%), r²SCAN 0.39 eV (18%). At the Si and Ge of a channel, its barriers counted from H₂ in the gas were on average 0.33 eV too low (21%), and its energies to free an H atom 0.48 eV too high (18%). Some of the measured barriers count from H₂ dissolved in the oxide, which could move that first error by 0.1 eV (6%) either way. Those are all in Si, SiGe, SiC or SiO₂, and no other material's, passivant's or step's energy was checked. r²SCAN's anharmonic X–H stretches were on average 2.6% from 12 measured ones, some of them on free surfaces. That failed our check, as it did no better between like cases than predicting no change. Against 10 measured levels of dangling bonds at Si and SiC under SiO₂, HSE06 was 0.58 eV off on average (28% of the gap). That failed our check, as it did no better between like cases than predicting no change. On Si its +1/0 levels were on average 0.31 eV too low (28%), and its 0/−1 levels 0.13 eV too high (12%). On SiC those of a C adatom over a second-layer C, which may not be the measured centre, were 2.01 eV too high (62%). On the hollow site, which was tried afterwards, its +1/0 level was 0.43 eV too low (13%), and its 0/−1 level 0.92 eV too high (28%). Against 46 measured levels of main-group defects in bulk crystals, placed in the middle of such stacks' channels, HSE06 gave a value for 43, and was 0.13 eV off on average (7% of the gap). That missed our marks, but beat predicting no change between like cases. Against 24 measured levels of transition metals placed likewise, HSE06 was 0.18 eV off on average (13% of the gap). That passed our check. Against 9 measured levels in insulators, which are less surely assigned, HSE06 gave a value for 7, and was 0.54 eV off on average (8% of the insulator's calculated gap), mostly too low. That missed our marks, but beat predicting no change between like cases. Against 36 measured valence offsets at insulators, HSE06 was 0.73 eV off on average (36% of their size), mostly too low. That missed our marks, but beat predicting no change between like cases. HSE06's isotropic hyperfine couplings were a median of 22% from 9 measured ones. That missed our marks, but beat predicting no change between like cases."], "members": [{"member": "at a depth of 0.9 Å (C156, which was bonded to four Si)", "note": "In HSE06 these two charges are never the lowest together. ", "HSE06": 2.77, "HISS": 3.11, "TASK": 2.42, "r²SCAN": 2.23}, {"member": "at a depth of 3.3 Å (C131, which was bonded to four Si)", "HSE06": 2.87, "HISS": 3.33, "TASK": 2.66, "r²SCAN": 2.38}, {"member": "at a depth of 6.8 Å (C91, which was bonded to four Si)", "note": "In HSE06's charge +3, +1, 0 and −1 the passivant isn't bonded to O284, as it is in the rest. A level between the two sorts moves the passivant, which may have a barrier.", "HSE06": 2.87, "HISS": 3.23, "TASK": 2.75, "r²SCAN": 2.42}], "agreement": {"margin": 0.05, "HISS against HSE06": {"on_each_member's_sign": {"agree": 3, "disagree": 0}, "on_each_pair's_order": {"agree": 2, "disagree": 0, "too_close_to_tell": 1}, "mean_difference": 0.387, "mean_absolute_difference_as_percent_of_the_mean_size": 13.6, "mean_absolute_difference_in_changes_between_members_as_percent_of_their_mean_size": 120.0}, "TASK against HSE06": {"on_each_member's_sign": {"agree": 3, "disagree": 0}, "on_each_pair's_order": {"agree": 2, "disagree": 0, "too_close_to_tell": 1}, "mean_difference": -0.227, "mean_absolute_difference_as_percent_of_the_mean_size": 8.0, "mean_absolute_difference_in_changes_between_members_as_percent_of_their_mean_size": 230.0}, "r²SCAN against HSE06": {"on_each_member's_sign": {"agree": 3, "disagree": 0}, "on_each_pair's_order": {"agree": 2, "disagree": 0, "too_close_to_tell": 1}, "mean_difference": -0.493, "mean_absolute_difference_as_percent_of_the_mean_size": 17.4, "mean_absolute_difference_in_changes_between_members_as_percent_of_their_mean_size": 90.0}}}, {"quantity": "the level 0/−1 with the passivant, in eV over the valence edge of 4H-SiC", "methods_and_checks": ["Plane-wave PAW DFT, with waves that fade out about a cutoff of 510 eV and end at 561, the one k-point (¼, ¼, ¼) and 0.01 eV of Gaussian smearing. The meta-GGA r²SCAN and the screened hybrid HSE06 each relaxed all the atoms, at a fixed lattice. The learned potential PET-MAD proposed the forms. Each defect is in its lowest held charge, and a group such as OH is whole unless a note says otherwise. A layer's band edges are calculated apart, in the same functional on a k-mesh, and lined up by the potential at its inner atoms. They are the bulk material's, and lack a thin layer's confinement, though a monolayer's are those of the lone sheet. A crystal's have r²SCAN's shift from spin–orbit coupling, which nothing else has, and a glass's lie in the tails of its bands. Against 10 measured activation energies of H₂'s reaction with dangling bonds and of the H's loss, with zero-point terms, HSE06 was 0.35 eV off on average (16% of their size). That missed our marks, but beat predicting no change between like cases. The others' mean misses were: HISS 0.36 eV (17%), r²SCAN 0.39 eV (18%). At the Si and Ge of a channel, its barriers counted from H₂ in the gas were on average 0.33 eV too low (21%), and its energies to free an H atom 0.48 eV too high (18%). Some of the measured barriers count from H₂ dissolved in the oxide, which could move that first error by 0.1 eV (6%) either way. Those are all in Si, SiGe, SiC or SiO₂, and no other material's, passivant's or step's energy was checked. r²SCAN's anharmonic X–H stretches were on average 2.6% from 12 measured ones, some of them on free surfaces. That failed our check, as it did no better between like cases than predicting no change. Against 10 measured levels of dangling bonds at Si and SiC under SiO₂, HSE06 was 0.58 eV off on average (28% of the gap). That failed our check, as it did no better between like cases than predicting no change. On Si its +1/0 levels were on average 0.31 eV too low (28%), and its 0/−1 levels 0.13 eV too high (12%). On SiC those of a C adatom over a second-layer C, which may not be the measured centre, were 2.01 eV too high (62%). On the hollow site, which was tried afterwards, its +1/0 level was 0.43 eV too low (13%), and its 0/−1 level 0.92 eV too high (28%). Against 46 measured levels of main-group defects in bulk crystals, placed in the middle of such stacks' channels, HSE06 gave a value for 43, and was 0.13 eV off on average (7% of the gap). That missed our marks, but beat predicting no change between like cases. Against 24 measured levels of transition metals placed likewise, HSE06 was 0.18 eV off on average (13% of the gap). That passed our check. Against 9 measured levels in insulators, which are less surely assigned, HSE06 gave a value for 7, and was 0.54 eV off on average (8% of the insulator's calculated gap), mostly too low. That missed our marks, but beat predicting no change between like cases. Against 36 measured valence offsets at insulators, HSE06 was 0.73 eV off on average (36% of their size), mostly too low. That missed our marks, but beat predicting no change between like cases. HSE06's isotropic hyperfine couplings were a median of 22% from 9 measured ones. That missed our marks, but beat predicting no change between like cases."], "members": [{"member": "at a depth of 0.9 Å (C156, which was bonded to four Si)", "note": "In HSE06 these two charges are never the lowest together. ", "HSE06": 2.75, "HISS": 3.17, "TASK": 2.28, "r²SCAN": 2.3}, {"member": "at a depth of 3.3 Å (C131, which was bonded to four Si)", "HSE06": 3.0, "HISS": 3.52, "TASK": 2.71, "r²SCAN": 2.64}, {"member": "at a depth of 6.8 Å (C91, which was bonded to four Si)", "note": "In HSE06's charge +3, +1, 0 and −1 the passivant isn't bonded to O284, as it is in the rest. A level between the two sorts moves the passivant, which may have a barrier.", "HSE06": 3.02, "HISS": 3.48, "TASK": 2.86, "r²SCAN": 2.74}], "agreement": {"margin": 0.05, "HISS against HSE06": {"on_each_member's_sign": {"agree": 3, "disagree": 0}, "on_each_pair's_order": {"agree": 2, "disagree": 0, "too_close_to_tell": 1}, "mean_difference": 0.467, "mean_absolute_difference_as_percent_of_the_mean_size": 16.0, "mean_absolute_difference_in_changes_between_members_as_percent_of_their_mean_size": 37.0}, "TASK against HSE06": {"on_each_member's_sign": {"agree": 3, "disagree": 0}, "on_each_pair's_order": {"agree": 2, "disagree": 0, "too_close_to_tell": 1}, "mean_difference": -0.307, "mean_absolute_difference_as_percent_of_the_mean_size": 10.5, "mean_absolute_difference_in_changes_between_members_as_percent_of_their_mean_size": 114.8}, "r²SCAN against HSE06": {"on_each_member's_sign": {"agree": 3, "disagree": 0}, "on_each_pair's_order": {"agree": 2, "disagree": 0, "too_close_to_tell": 1}, "mean_difference": -0.363, "mean_absolute_difference_as_percent_of_the_mean_size": 12.4, "mean_absolute_difference_in_changes_between_members_as_percent_of_their_mean_size": 63.0}}}]}